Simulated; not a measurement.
{"formula": "La2Pd2Ag", "space_group": "P4/mbm", "property": "electron–phonon coupling and superconductivity", "method": {"name": "Harmonic phonons and their coupling to the electrons by linear response in r²SCAN, without spin–orbit coupling, and then the isotropic Eliashberg equations, with an assumed μ* of 0.13, the conventional value (arXiv:cond-mat/9604124), which we take at the phonons' root mean square energy", "program": "dft", "known_error": "In our tests on 39 superconductors it gave 0.3 to 5.5 times the measured transition temperature, and typically 1.3 times, on 20 its λ was typically 1.5 times the value inferred from experiment, and a few metals that hardly superconduct, or don't, got transitions of up to 12 K."}, "notes": ["The mesh of phonons stands for a supercell 11 Å wide. The electrons' smearing of 0.4 eV, with which the phonons were calculated, can hide a weak charge-density wave. For the sums over the Fermi surface, the phonons and their coupling were interpolated onto a much denser mesh.", "With an eighth of the points on the mesh for the Fermi surface, λ comes out within 1%, and the transition within 0.1 K. The full mesh's density of states is within 3% of the converged one. The phonons' own mesh wasn't refined. At q = (0.5, 0, 0), q = (0.5, 0, 0.5), q = (0.5, 0.5, 0) and q = (0.5, 0.5, 0.5) in the reciprocal axes of the cell that is given, where a distortion would double the primitive cell, the phonons are merely interpolated, so an instability there could be missed.", "Our own script gets the gap at 0 K, which is Δ and not 2Δ, from the isotropic transition by Mitrović's fit, the coherence length from that gap, and the penetration depth from λ and the plasma energy, as means over directions for a crystal without defects."], "values": {"electron_phonon_coupling_lambda": 0.61, "lambda_by_the_element_that_moves": {"La": 0.25, "Pd": 0.24, "Ag": 0.12}, "three_lowest_branches_share_of_lambda_percent": 20, "most_strongly_coupled_share_of_the_zone_that_gives_half_of_lambda_percent": 32, "superconducting_temperature_K": 1.4, "superconducting_temperature_at_other_mu_star_K": {"0.10": 2.0, "0.16": 0.86}, "superconducting_temperature_anisotropic_K": 1.9, "superconducting_temperature_by_mcmillans_formula_K": 1.5, "superconducting_temperature_by_allen_and_dynes_formula_K": 1.6, "superconducting_gap_meV": 0.21, "gap_spread_percent": 100, "london_penetration_depth_nm": 72, "coherence_length_nm": 240, "sommerfeld_coefficient_with_phonon_enhancement_mJ_per_K2_per_mol_of_formula_units": 14, "states_of_both_spins_at_fermi_level_per_eV_per_atom": 0.77, "plasma_energy_eV": 3.5, "root_mean_square_fermi_speed_1e6_m_per_s": 0.38, "coupling_weighted_logarithmic_mean_phonon_energy_meV": 7.7, "coupling_weighted_root_mean_square_phonon_energy_meV": 9.3, "lambda_times_mean_square_phonon_energy_meV2": 52, "phonon_energy_below_which_half_of_lambda_lies_meV": 7.9, "highest_phonon_energy_meV": 18}, "structure": {"cell": {"a": 7.849, "c": 3.931}, "sites": [["La", "4g", 0.1749, 0.6749, 0], ["Pd", "4h", 0.3714, 0.8714, 0.5], ["Ag", "2b", 0, 0, 0.5]], "relaxed_in": "r²SCAN", "starting_structure": "a calculated one from the Alexandria database"}, "ground_state": {"method": "r²SCAN", "program": "dft", "energy_above_hull_meV_per_atom": 10, "magnetic_order": "none"}, "notes_on_the_results": {"notes": ["The anisotropic transition temperature is from equations that let the gap vary over the Fermi surface, and follow the density of states away from the Fermi level. At a quarter of that temperature, the middle 90% of the states at the Fermi level have gaps of 0.16 to 0.41 meV, a spread of 102% of their mean."]}, "run_times": {"this_property": ["r²SCAN single point, 2 runs (10 atoms): 11 s (32 k-points) and 26 s (400 k-points) on 4 vCPUs (Intel Xeon).", "r²SCAN relaxation (10 atoms, 160 k-points, 2 steps): 7 s on 16 vCPUs (Intel Xeon).", "r²SCAN DFPT electron–phonon coupling with its ground state, Boltzmann resistivity and Eliashberg equations (10 atoms, 108 k-points, 4-point q-mesh, 2,048-point fine k- and q-mesh): 62 min on 60 vCPUs (Intel Xeon).", "Together these used 62 vCPU-hours."]}}